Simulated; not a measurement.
{"material": "amorphous Si₀.₈In₀.₂O₁.₁₆N₀.₅ on 4H-SiC", "family": "amorphous insulators on GaN and silicon carbide", "design": {"channel": "4H-SiC", "host": "Si", "guest": "In", "share": 0.2, "nitrogen": 0.3}, "what": "one cell of amorphous Si₀.₈In₀.₂O₁.₁₆N₀.₅", "formula": "In9N23O53Si37", "method": "Quenched from the melt with the learned potential PET-MAD, which also gave the vibrations, and relaxed with its cell in r²SCAN (our DFT code). The gap with vibrations is from one snapshot, so its difference from the gap at rest is noisy. A gap is at Γ. It passes over one filled level for every 20 anions, and up to as many empty ones that are spread over fewer than ten atoms. The optical permittivity is from r²SCAN in VASP.", "check_against_measurements": {"summary": "Barriers for holes were compared with 18 photoemission values from three groups, mostly of simple oxides on GaN. A change of insulator within one group's values was 0.63 eV off, against 1.03 eV for predicting no change, but among the metal oxides alone it was hardly better than predicting no change. Barriers for electrons failed the same check (1.6 eV off, no better than no change), and oxynitrides, the interface's own dipole and the other properties are unchecked.", "properties": {"barrier for holes": {"bar": "missed, with an error in a change of 0.63 eV, where 0.5 was allowed and predicting no change gives 1.03", "least_change_taken_as_resolved": "0.65 eV"}}, "failed": {"barrier for electrons": "an error in a change of 1.63 eV, against a bar of 0.50 and 1.60 for predicting no change"}}, "known_limit": "Against 12 measured cases on GaN and SiC, ten of this method's conduction edges were within about 0.8 eV, as often high as low. MgO's was about 3 eV too low, and that of an oxide of Al and Ti 1.5 eV too high. So a change in the barrier for electrons between insulators was no better than predicting none.", "caveats": ["By our own rule, a cell is partly crystallised if its cations' strongest Bragg peak is over half a perfect crystal's. Glassy ones have 0.15 to 0.4 of it, and some lie between.", "The hybrid's gaps of these glasses can miss those of real films by about 2 eV either way. Silica's is 9.9 eV against a measured 8.9 (Afanas'ev and Stesmans, 2000), and MgO's barriers on GaN are 2.3 eV for holes and 0.1 for electrons, against a measured 1.2 and 2.8 (Supardan and colleagues, 2019)."], "quench_ps": 13.8, "partly_crystallised": false, "density_g_cm3": 3.162, "optical_permittivity_zz": 2.857, "gap_ev": {"r2scan": 2.577, "hse06": 3.542, "dielectric_dependent_pbe0": 5.17, "dielectric_dependent_pbe0_with_vibrations": 5.05}, "cations": {"In": {"anions_around": 4.333, "median_bond_angstrom": 2.15}, "Si": {"anions_around": 4.0, "median_bond_angstrom": 1.648}}, "largest_force_left_ev_angstrom": 0.02, "structure_from_learned_potential": {"lattice_angstrom": [[11.987, 0.0, 0.0], [0.0, 11.987, 0.0], [0.0, 0.0, 11.987]], "sites_fractional": [["O", 0.5452, 0.095, 0.6158], ["O", 0.0692, 0.5309, 0.5185], ["N", 0.7111, 0.0413, 0.9558], ["O", 0.8026, 0.7909, 0.6532], ["Si", 0.6236, 0.2031, 0.6548], ["O", 0.7369, 0.6876, 0.299], ["O", 0.042, 0.5302, 0.1118], ["Si", 0.5902, 0.5828, 0.6027], ["In", 0.8804, 0.7949, 0.3486], ["Si", 0.3026, 0.8754, 0.6697], ["O", 0.0078, 0.7337, 0.7126], ["O", 0.2583, 0.9005, 0.5457], ["O", 0.5424, 0.3003, 0.7043], ["In", 0.5134, 0.0236, 0.4232], ["O", 0.3242, 0.1594, 0.0217], ["Si", 0.9307, 0.78, 0.6091], ["N", 0.2876, 0.2992, 0.3424], ["Si", 0.6935, 0.9973, 0.2707], ["N", 0.857, 0.245, 0.3603], ["Si", 0.7905, 0.1532, 0.4589], ["O", 0.231, 0.5296, 0.2173], ["N", 0.4351, 0.6655, 0.1589], ["O", 0.2494, 0.7423, 0.1563], ["Si", 0.7115, 0.0247, 0.8119], ["O", 0.1468, 0.1426, 0.2622], ["N", 0.9292, 0.7024, 0.4878], ["In", 0.7649, 0.6041, 0.9571], ["O", 0.9247, 0.127, 0.9831], ["O", 0.1663, 0.9706, 0.1234], ["N", 0.7125, 0.2378, 0.5492], ["Si", 0.4875, 0.4079, 0.7731], ["Si", 0.3526, 0.2259, 0.4513], ["O", 0.2209, 0.9479, 0.3361], ["O", 0.945, 0.2914, 0.8316], ["In", 0.0917, 0.8276, 0.0814], ["Si", 0.2271, 0.2488, 0.0082], ["O", 0.1207, 0.1986, 0.9436], ["N", 0.1003, 0.4457, 0.8783], ["Si", 0.392, 0.5604, 0.4382], ["O", 0.6708, 0.3946, 0.3069], ["Si", 0.4139, 0.1764, 0.1225], ["O", 0.1974, 0.304, 0.1284], ["N", 0.7003, 0.0631, 0.3937], ["O", 0.979, 0.903, 0.5863], ["Si", 0.3122, 0.6384, 0.2317], ["N", 0.8859, 0.4749, 0.3915], ["Si", 0.4713, 0.9887, 0.1659], ["O", 0.373, 0.7585, 0.6526], ["Si", 0.2922, 0.4011, 0.624], ["O", 0.2906, 0.3418, 0.9395], ["Si", 0.523, 0.9668, 0.6611], ["Si", 0.0129, 0.4636, 0.9987], ["O", 0.8928, 0.0925, 0.5243], ["O", 0.958, 0.9443, 0.3723], ["O", 0.8974, 0.9184, 0.0293], ["N", 0.362, 0.0717, 0.2122], ["Si", 0.2409, 0.6731, 0.9088], ["Si", 0.2226, 0.0315, 0.2284], ["O", 0.4779, 0.2638, 0.4009], ["O", 0.9462, 0.7751, 0.1734], ["O", 0.3977, 0.9617, 0.7184], ["N", 0.0673, 0.3709, 0.2881], ["O", 0.5974, 0.7163, 0.6558], ["O", 0.3167, 0.4963, 0.5295], ["Si", 0.9913, 0.2373, 0.9474], ["Si", 0.3698, 0.7665, 0.0828], ["O", 0.9805, 0.3357, 0.0419], ["N", 0.3419, 0.4273, 0.754], ["N", 0.3463, 0.0876, 0.4613], ["Si", 0.4824, 0.7598, 0.5726], ["O", 0.7023, 0.5373, 0.553], ["O", 0.3443, 0.7504, 0.9519], ["Si", 0.8524, 0.02, 0.9505], ["Si", 0.9866, 0.9996, 0.4908], ["Si", 0.0977, 0.5045, 0.2347], ["N", 0.5241, 0.0946, 0.0829], ["O", 0.1917, 0.8696, 0.7473], ["O", 0.4272, 0.8854, 0.0908], ["N", 0.1165, 0.7454, 0.9309], ["O", 0.0057, 0.3214, 0.5052], ["O", 0.7421, 0.7583, 0.0658], ["O", 0.6917, 0.146, 0.7578], ["In", 0.7737, 0.525, 0.2537], ["Si", 0.0472, 0.4186, 0.5885], ["O", 0.3234, 0.6539, 0.3658], ["Si", 0.4204, 0.3439, 0.3007], ["Si", 0.175, 0.2751, 0.2591], ["O", 0.1603, 0.3853, 0.6491], ["N", 0.562, 0.9432, 0.2636], ["O", 0.783, 0.8976, 0.2311], ["Si", 0.6944, 0.7887, 0.7327], ["O", 0.5392, 0.5124, 0.702], ["N", 0.6937, 0.2643, 0.0597], ["N", 0.4493, 0.3092, 0.1667], ["O", 0.112, 0.0546, 0.4952], ["N", 0.634, 0.9224, 0.7466], ["O", 0.846, 0.9868, 0.8175], ["O", 0.0457, 0.6023, 0.3149], ["N", 0.9047, 0.5081, 0.9135], ["Si", 0.9781, 0.583, 0.4341], ["In", 0.5741, 0.3934, 0.0608], ["In", 0.6089, 0.6907, 0.1769], ["Si", 0.2471, 0.4441, 0.8673], ["N", 0.5202, 0.8891, 0.5417], ["O", 0.2127, 0.6607, 0.7748], ["O", 0.7292, 0.0845, 0.1701], ["O", 0.7111, 0.7145, 0.84], ["N", 0.6783, 0.5381, 0.0994], ["N", 0.4945, 0.6332, 0.5062], ["O", 0.9538, 0.4491, 0.6821], ["Si", 0.9571, 0.3457, 0.3795], ["In", 0.7576, 0.2625, 0.219], ["O", 0.5255, 0.4159, 0.8989], ["O", 0.3347, 0.2845, 0.572], ["In", 0.7284, 0.3911, 0.4726], ["Si", 0.8365, 0.836, 0.1194], ["Si", 0.2336, 0.0021, 0.461], ["Si", 0.6577, 0.1277, 0.0551], ["Si", 0.9701, 0.4262, 0.8131], ["Si", 0.1174, 0.761, 0.7856], ["O", 0.4402, 0.4747, 0.3418], ["O", 0.2774, 0.5507, 0.9483]]}, "structure_after_r2scan": {"lattice_angstrom": [[11.678, -0.162, 0.262], [-0.162, 12.192, -0.308], [0.262, -0.308, 11.976]], "sites_fractional": [["O", 0.5522, 0.0892, 0.6244], ["O", 0.0587, 0.5396, 0.5294], ["N", 0.7197, 0.0386, 0.9536], ["O", 0.7978, 0.7849, 0.6549], ["Si", 0.6303, 0.1995, 0.6651], ["O", 0.7334, 0.6892, 0.3026], ["O", 0.0323, 0.5216, 0.1195], ["Si", 0.5869, 0.5834, 0.5975], ["In", 0.8763, 0.7964, 0.3483], ["Si", 0.2999, 0.8791, 0.665], ["O", 0.005, 0.7383, 0.7071], ["O", 0.2613, 0.9095, 0.5437], ["O", 0.5463, 0.2933, 0.7211], ["In", 0.5165, 0.0221, 0.4329], ["O", 0.3453, 0.1689, 0.9974], ["Si", 0.9296, 0.7842, 0.6074], ["N", 0.2902, 0.2965, 0.3448], ["Si", 0.6916, 0.003, 0.2675], ["N", 0.8559, 0.2479, 0.3599], ["Si", 0.7923, 0.157, 0.459], ["O", 0.2361, 0.5243, 0.2043], ["N", 0.4343, 0.6714, 0.1549], ["O", 0.2427, 0.7385, 0.1595], ["Si", 0.7209, 0.0223, 0.8102], ["O", 0.1344, 0.1422, 0.2814], ["N", 0.932, 0.7093, 0.4824], ["In", 0.7571, 0.5999, 0.9539], ["O", 0.9415, 0.1159, 0.9788], ["O", 0.1506, 0.9744, 0.1303], ["N", 0.7143, 0.2413, 0.5555], ["Si", 0.4903, 0.4088, 0.7751], ["Si", 0.3578, 0.2297, 0.4488], ["O", 0.2214, 0.9532, 0.3364], ["O", 0.9468, 0.2793, 0.8311], ["In", 0.0926, 0.8266, 0.0817], ["Si", 0.2389, 0.249, 0.0026], ["O", 0.1343, 0.2046, 0.9282], ["N", 0.096, 0.4411, 0.8827], ["Si", 0.391, 0.5602, 0.4344], ["O", 0.6706, 0.3934, 0.3084], ["Si", 0.4152, 0.1759, 0.1131], ["O", 0.2019, 0.2741, 0.1321], ["N", 0.7, 0.0661, 0.3942], ["O", 0.9703, 0.9094, 0.5885], ["Si", 0.3094, 0.6383, 0.2288], ["N", 0.8858, 0.4777, 0.3901], ["Si", 0.4649, 0.9948, 0.1667], ["O", 0.3638, 0.7616, 0.6394], ["Si", 0.2935, 0.4059, 0.6261], ["O", 0.2916, 0.3623, 0.9618], ["Si", 0.5294, 0.963, 0.6648], ["Si", 0.0032, 0.4544, 0.0044], ["O", 0.891, 0.0979, 0.5244], ["O", 0.958, 0.9435, 0.3747], ["O", 0.8984, 0.9125, 0.023], ["N", 0.3503, 0.0802, 0.2011], ["Si", 0.2368, 0.6765, 0.9019], ["Si", 0.2115, 0.0359, 0.2339], ["O", 0.4857, 0.2709, 0.3946], ["O", 0.9405, 0.775, 0.1693], ["O", 0.3983, 0.9598, 0.7208], ["N", 0.0719, 0.3704, 0.2866], ["O", 0.5873, 0.7138, 0.6613], ["O", 0.3195, 0.4985, 0.5328], ["Si", 0.9988, 0.2307, 0.9424], ["Si", 0.3675, 0.7666, 0.0829], ["O", 0.9803, 0.3261, 0.0434], ["N", 0.3404, 0.4218, 0.7598], ["N", 0.3515, 0.094, 0.4618], ["Si", 0.4848, 0.7591, 0.5687], ["O", 0.7053, 0.5417, 0.5473], ["O", 0.3414, 0.7539, 0.9516], ["Si", 0.8622, 0.0116, 0.9457], ["Si", 0.9833, 0.002, 0.4947], ["Si", 0.1004, 0.499, 0.2335], ["N", 0.5277, 0.0918, 0.0828], ["O", 0.1865, 0.8703, 0.7464], ["O", 0.4187, 0.8873, 0.096], ["N", 0.1097, 0.7459, 0.9272], ["O", 0.0026, 0.3305, 0.5027], ["O", 0.7359, 0.7572, 0.0645], ["O", 0.7023, 0.1407, 0.7595], ["In", 0.7726, 0.5264, 0.2586], ["Si", 0.0415, 0.4263, 0.5914], ["O", 0.3205, 0.6476, 0.3645], ["Si", 0.4261, 0.3435, 0.2973], ["Si", 0.1751, 0.2691, 0.2649], ["O", 0.1564, 0.3952, 0.6472], ["N", 0.5539, 0.9539, 0.2629], ["O", 0.7793, 0.901, 0.2292], ["Si", 0.6882, 0.7845, 0.7394], ["O", 0.5342, 0.5012, 0.6861], ["N", 0.7018, 0.2612, 0.0583], ["N", 0.453, 0.3071, 0.1614], ["O", 0.1119, 0.0575, 0.5039], ["N", 0.6351, 0.9195, 0.7509], ["O", 0.8568, 0.9802, 0.8106], ["O", 0.0582, 0.5993, 0.3197], ["N", 0.8931, 0.4911, 0.9234], ["Si", 0.9788, 0.5864, 0.4362], ["In", 0.5817, 0.3886, 0.0552], ["In", 0.6082, 0.6864, 0.18], ["Si", 0.2449, 0.4444, 0.8755], ["N", 0.5311, 0.8855, 0.5413], ["O", 0.2116, 0.6623, 0.7678], ["O", 0.7341, 0.0871, 0.1688], ["O", 0.7026, 0.7094, 0.8418], ["N", 0.6795, 0.5355, 0.1048], ["N", 0.4984, 0.6336, 0.4995], ["O", 0.9443, 0.442, 0.6916], ["Si", 0.956, 0.3512, 0.3791], ["In", 0.7627, 0.2647, 0.2175], ["O", 0.5377, 0.436, 0.8967], ["O", 0.34, 0.2917, 0.5711], ["In", 0.7205, 0.3877, 0.4741], ["Si", 0.8337, 0.836, 0.1164], ["Si", 0.2355, 0.0073, 0.4633], ["Si", 0.665, 0.1259, 0.0551], ["Si", 0.965, 0.4139, 0.8181], ["Si", 0.1144, 0.7601, 0.7828], ["O", 0.4425, 0.4748, 0.3361], ["O", 0.2714, 0.5607, 0.944]]}, "run_times": ["r²SCAN and HSE06 on the channel's crystal in our DFT code (8 atoms): 8 s on 16 vCPUs (Intel Xeon).", "melt, quench and vibrations of the glass with PET-MAD, 6 runs (122 atoms): 2,942 to 3,242 s each on 4 vCPUs (AMD EPYC).", "r²SCAN relaxation of the glass in our DFT code, 5 runs (122 atoms): 268 to 362 s each on 16 vCPUs (Intel Xeon).", "levels of the glass in our DFT code, once with HSE06 and twice with dielectric-dependent PBE0, 5 runs (122 atoms): 294 to 440 s each on 16 vCPUs (Intel Xeon).", "r²SCAN relaxation of the glass in our DFT code, with no result: 646 s on 16 vCPUs (Intel Xeon).", "melt and quench of the insulator on the channel with PET-MAD, 10 runs (295 atoms): 784 to 2,052 s each on 16 vCPUs (AMD EPYC, Intel Xeon).", "r²SCAN relaxation of the stack in our DFT code, 10 runs (391 atoms): 206 to 407 s each on 16 vCPUs (Intel Xeon)."]}